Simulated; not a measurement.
{"material": "amorphous Al₅₄Ba₂₅Si₁₆Sr₅ oxide", "nominal_atomic_percent": {"Al": 22.22, "Ba": 10.29, "O": 58.85, "Si": 6.58, "Sr": 2.06}, "how_its_cells_were_made": "The learned potential PET-MAD-S 1.6 cooled 6 melts of about 99 atoms (starting temperature 3300 to 4200 K) at 73 to 93 K/ps, with its pressure corrected to DFT's, to 45% of their starting temperature, and then to 300 K in a few ps. VASP, in r²SCAN+rVV10 without spin, then relaxed each glass's atoms and volume at 0 K. Springs kept the hot anions from pairing. So fast a quench leaves more disorder than a real glass has, and the composition may really crystallise or unmix.", "cell": "Number 4 of 6. One cell's values scatter about the glass's.", "atoms_in_the_cell": {"Al": 22, "Ba": 11, "O": 58, "Si": 6, "Sr": 2}, "structure": {"method": "A learned potential's quench, last relaxed in r²SCAN+rVV10 by our DFT code.", "cubic_cell_side_angstrom": 11.285, "positions_angstrom": {"Al": [[6.43, 1.86, 7.21], [0.33, 4.88, 1.58], [3.96, 7.28, 8.62], [2.73, 8.63, 0.09], [6.13, 5.41, 4.59], [3.29, 1.39, 7.68], [5.03, 2.85, 11.17], [1.9, 2.32, 1.71], [8.37, 8.0, 6.82], [4.21, 4.06, 2.51], [10.24, 8.4, 8.59], [8.68, 8.86, 1.95], [2.4, 6.97, 2.47], [8.89, 5.16, 7.57], [11.06, 2.93, 3.74], [9.51, 5.72, 10.6], [8.29, 0.29, 0.83], [8.36, 3.23, 5.14], [3.17, 4.17, 8.89], [7.21, 6.87, 9.46], [1.34, 0.63, 5.31], [6.75, 8.53, 4.31]], "Ba": [[0.07, 2.82, 10.28], [4.9, 1.24, 4.23], [8.57, 11.28, 4.19], [2.78, 4.88, 5.26], [5.59, 6.72, 1.02], [3.6, 8.97, 5.18], [10.01, 0.18, 7.48], [10.55, 7.04, 4.52], [0.7, 10.54, 2.47], [6.0, 9.93, 8.46], [7.95, 3.55, 1.73]], "O": [[8.4, 7.95, 8.68], [1.43, 3.77, 0.92], [5.64, 7.56, 9.48], [4.56, 1.18, 0.31], [2.92, 7.67, 9.99], [7.17, 8.71, 1.16], [11.27, 2.41, 7.87], [9.49, 3.75, 6.48], [9.71, 4.92, 9.06], [7.82, 6.08, 10.88], [3.96, 8.79, 7.68], [1.0, 8.92, 0.35], [5.42, 5.71, 6.19], [6.96, 8.7, 6.1], [5.37, 3.96, 1.21], [3.67, 3.32, 10.27], [8.93, 1.56, 10.93], [1.59, 4.96, 9.15], [7.11, 11.23, 10.75], [8.42, 8.66, 3.69], [10.86, 9.91, 9.14], [3.32, 5.53, 2.55], [2.57, 0.06, 4.21], [2.58, 6.54, 7.34], [3.05, 3.12, 7.48], [0.51, 1.82, 2.65], [3.44, 10.21, 11.09], [6.03, 6.99, 3.82], [1.93, 1.02, 0.48], [0.97, 6.55, 1.34], [7.67, 4.62, 4.42], [9.81, 8.96, 6.84], [4.49, 5.41, 8.6], [6.61, 2.67, 10.44], [7.54, 1.18, 8.45], [0.58, 2.74, 5.35], [0.48, 4.98, 6.78], [5.77, 9.94, 3.88], [4.94, 0.93, 7.08], [8.9, 6.41, 6.39], [7.18, 5.56, 8.2], [5.07, 4.11, 4.03], [11.06, 11.27, 5.0], [5.99, 3.46, 7.51], [9.36, 10.5, 1.65], [3.07, 0.69, 9.3], [10.21, 7.98, 1.83], [3.39, 8.17, 1.63], [7.28, 0.99, 2.07], [0.01, 4.62, 3.29], [10.45, 7.24, 10.59], [7.37, 1.88, 5.72], [0.21, 7.25, 8.16], [10.14, 4.75, 0.62], [3.29, 2.6, 2.69], [9.37, 2.55, 3.91], [1.8, 7.48, 4.0], [2.04, 0.41, 6.89]], "Si": [[5.74, 5.01, 7.6], [1.18, 6.0, 7.98], [11.17, 3.44, 6.7], [3.24, 0.55, 10.91], [11.26, 7.71, 0.62], [7.51, 1.4, 10.07]], "Sr": [[5.52, 10.39, 1.44], [1.9, 9.73, 8.63]]}}, "density": {"method": "The volume that VASP's r²SCAN+rVV10 gave after the learned potential's quench.", "known_error": "It was 4% from the measured density (root mean square) in 45 oxide glasses and dense films.", "g_per_cm3": 3.9}, "thermal_conductivity": {"method": "Calculated by the harmonic theory of Allen and Feldman, in r²SCAN+rVV10 without spin, by our plane-wave PAW DFT code. That relaxed the cell's atoms again at its volume, to 0.003 eV/Å, and found its force constants by perturbation theory, at 500 eV and Γ. They were interpolated to 4×4×4 wavevectors, with the long-ranged forces of the Born charges. A mode's diffusivity sums its couplings to the others by the heat flux, and we gave that sum's delta function a Gaussian's standard deviation of 1.2 meV, which is four spacings of the lower half of the modes. The modes have Bose–Einstein statistics, and the structure is frozen at every temperature. Anharmonicity, the long free paths of sound waves, any electrons' heat and a film's interfaces are left out.", "known_error": "It usually reads low, and it failed its check on films. For about 55 bulk oxide glasses at room temperature, it gave a median 0.8 of the measured value, and 0.65 to 1.1 for eight in ten. About a quarter of those were measured as diffusivities, which we multiplied by our own heat capacities. For 19 oxide and nitride films the median was 0.8 too, but that range was 0.5 to 1.6, and it predicted the changes between one laboratory's films no better than assuming none. In–Zn and In–Ga–Zn oxides read 0.45 to 0.75, and no oxide of Hf or Zr could be checked. Other temperatures are nearly unchecked, and the cold values can be much lower still, as Si₃N₄'s was at 100 K.", "at_300_k_w_per_m_k": 0.714, "along_x_y_and_z_at_300_k_w_per_m_k": [0.769, 0.64, 0.733], "by_temperature_w_per_m_k": {"100 K": 0.36, "150 K": 0.5, "200 K": 0.597, "250 K": 0.665, "300 K": 0.714, "400 K": 0.776, "500 K": 0.811, "600 K": 0.833}}, "dielectric_response": {"method": "Perturbation theory in r²SCAN+rVV10 by our DFT code, on a shifted 2×2×2 mesh, with the ions' part from the harmonic modes at Γ. One soft mode can dominate that part in a cell.", "known_error": "These weren't themselves checked against measurements. In 356 oxide cells both constants were a median 2% above those of a method in VASP, whose static constant erred by about 25% against measured oxides. That one was 1.6 to 1.8 times too high for five of nine films with much La or Zr, and only 0.4 to 0.6 of the four highest measured constants, those of Nb₂O₅, SrTa₂O₆, LaLuO₃ and a bismuth borate.", "electronic_dielectric_constant": 2.86, "static_dielectric_constant": 10.6, "mean_born_charges_e": {"Al": 2.57, "Ba": 2.61, "O": -1.88, "Si": 3.13, "Sr": 2.41}}, "run_times": ["r²SCAN+rVV10 relaxation, perturbation theory with a field and Allen–Feldman sums in our DFT code (99 atoms): 423 s on 16 vCPUs (AMD EPYC)."]}